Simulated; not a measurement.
{"formula": "ZrSiS", "space_group": "P4/nmm", "property": "the optical frequencies, with the atoms that move in each", "method": {"name": "lattice dynamics at Γ, starting from the crystal as relaxed in optB88-vdW", "program": "VASP 6.6.1", "run_in": "optB88-vdW", "as_run": ["VASP calculated the vibrations at Γ from displacements in optB88-vdW, for the relaxed crystal."], "in_general": "The harmonic frequencies at the zone centre of the primitive cell are calculated in the ground state's own method and magnetic order, for a metal or an insulator. They leave out the longitudinal shift, anharmonicity and the rest of the zone, so they can't show that a crystal is stable. Against 15 or more crystals' measurements, r²SCAN's and HSE06's highest frequency was typically 2 or 3% off, more if soft. Our DFT code gives the force constants, or VASP the forces on displaced atoms, from which our own scripts take them. The scripts impose the crystal's symmetry and the acoustic sum rule, and find the modes."}, "notes": ["VASP calculated the vibrations at Γ from displacements in optB88-vdW, for the relaxed crystal."], "values": {"lowest_optical_vibration_at_Γ_in_cm⁻¹": 129, "highest_vibration_at_Γ_without_the_longitudinal_shift_in_cm⁻¹": 335}, "structure": {"origin_choice": 2, "cell": {"a": 3.569, "c": 8.124}, "sites": [["Zr", "2c", 0.25, 0.25, 0.2696], ["Si", "2a", 0.75, 0.25, 0], ["S", "2c", 0.25, 0.25, 0.6217]], "relaxed_in": "optB88-vdW", "starting_structure": "a measured one from the Crystallography Open Database"}, "notes_on_the_results": {"notes": ["Optical vibrations at Γ in cm⁻¹, each with the element that has the largest share of its kinetic energy: 129 (×2, 85% Zr), 189 (×2, 78% Si), 197 (85% Zr), 268 (79% S), 273 (×2, 63% S), 293 (85% S), 297 (100% Si), 303 (×2, 53% S), 327 (×2, 57% Si), 335 (77% Si).", "Each element's frequency in cm⁻¹, if one of its atoms moved in every primitive cell, all in step, with the other atoms held, as a root mean square over sites and directions: Zr 182, Si 270 and S 262. That leaves out the forces between an atom and its own copies, the nearest 3.6 Å away, so an atom that moved alone could be far faster. The root mean square of all the frequencies at Γ, with the three acoustic ones as zero, is 241 cm⁻¹."]}, "run_times": {"this_calculation": ["VASP, optB88-vdW forces in one displaced cell for Γ phonons, 12 runs (6 atoms, 784 k-points): 73 s to 3.5 min each on 16 vCPUs (AMD EPYC), summing to 29 min."]}}